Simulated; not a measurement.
{"formula": "CdGeAsP", "space_group": "I2_12_12_1", "property": "point defect", "of": {"defect": "O on As's site"}, "method": {"name": "r²SCAN supercell at one k-point, searched from several starting structures in PBEsol, corrected for its size, and set against HSE06's band edges", "program": "VASP 6.6.1, with our DFT code for the band edges and the permittivity, and pydefect 0.10.1 for the correction"}, "notes": ["Charges from +1 to −1 were calculated, in a supercell of 48 atoms whose images lie 10.8 Å apart. There, at one mean-value k-point, away from Γ, VASP relaxed eleven defect structures with PBEsol, and then, with r²SCAN, the best at each charge that the defect held. A relaxation stops, often at its first step in the second functional, once it is predicted to gain under 4 meV more in the first or 8 meV in the second, and that gain is counted. One that runs out of steps may have up to 50 meV left. The size correction (after Kumagai and Oba) uses a static permittivity of 14.8 to 14.9 by axis.", "O₂ is taken as no richer than at 1000 K and 1 bar, and all else is at 0 K.", "Only the nearest neighbours are listed, so longer bonds may be left out."], "values": {"host_band_gap_eV": 1.05, "stable_charges": [1, -1], "transition_levels": [{"charges": "+1/-1", "above_valence_band_eV": 0.51, "below_conduction_band_eV": 0.54}], "formation_energy_with_fermi_level_at_valence_band_top_eV": {"+1": 1.5, "0": 2.32, "-1": 2.52}, "formation_energy_with_fermi_level_in_mid_gap_eV": 2.0, "growth_for_these_energies": {"favours_the_defect": "most", "chemical_potentials_from_elements_at_0_K_eV": {"O": -3.23, "As": -0.23}, "in_equilibrium_with": ["the phases into which the crystal would decompose, in its place", "elemental Ge", "solid CdGeAs₂ from the Materials Project", "solid CdGeP₂ from the Materials Project", "solid Cd₃As₂ from the Materials Project", "solid Cd₂P₂O₇ from the Materials Project"]}, "capture_of_a_carrier": {"charge_before": 0, "captures": "hole", "zero_phonon_line_eV": 0.81, "relaxation_energy_eV": 0.26, "mean_phonon_energy_meV": 18, "huang_rhys_factor": 14.4, "classical_barrier_to_nonradiative_capture_eV": 0.28, "emission_peak_if_radiative_eV": 0.55, "emission_width_at_300_K_eV": 0.28}}, "structure": {"cell": {"a": 5.821, "b": 5.907, "c": 11.077}, "sites": [["Cd", "4c", 0, 0.25, 0.1162], ["Ge", "4c", 0, 0.25, 0.622], ["As", "4a", 0.2748, 0, 0.25], ["P", "4b", 0.25, 0.5369, 0]], "relaxed_in": "r²SCAN", "starting_structure": "a calculated one from the Materials Project"}, "ground_state": {"method": "r²SCAN", "program": "our DFT code", "energy_above_hull_meV_per_atom": 6, "magnetic_order": "none"}, "notes_on_the_results": {"notes": ["Aligned by the mean electrostatic potential, HSE06's valence-band top lies 0.21 eV below r²SCAN's, and its conduction-band bottom 0.16 eV above r²SCAN's, whose gap is 0.68 eV with the supercell's settings. Unless it is said below, a deep level stays put while those edges move, so its depth changes by that edge's shift.", "The level (+1/−1) takes more than one electron at once (negative U), and there the charge 0 lies 0.30 eV higher.", "At a charge of +1, it has 2 Ge at 1.94 Å, where As had 2 Ge at 2.43 Å and 2 Cd at 2.63 Å (of which 2 Cd are now 2.84 to 2.88 Å away), and lies 0.4 Å off the site. At a charge of −1, it has 1 Ge at 1.79 Å and 2 Cd at 2.30 Å, where As had 2 Ge at 2.43 Å and 2 Cd at 2.63 Å (of which 1 Ge is now 2.92 Å away), and lies 0.8 Å off the site.", "These energies put the crystal 6 meV per atom above its competing phases of other formulas, which is within the functional's error, so it is taken as level with them, which narrows the chemical potentials' range or fixes them.", "At a charge of 0 the defect can capture a hole from the valence-band top, which frees 0.81 eV. The atoms then move, by 5.8 amu^½ Å in mass-weighted distance, and give 0.26 eV to phonons, so the emission peaks at 0.55 eV. Of that relaxation, 0.02 eV is the correction for the cell's size, mostly for the ions' polarisation beyond it. The motion and its forces are only those within the cell. By the forces that set off that motion, the phonons' mean energy is 18 meV, and so the Huang–Rhys factor is 14. That makes the band 0.16 eV wide at half its height in the cold, and 0.28 eV at 300 K. The two states' parabolas cross 0.28 eV up, which is the classical barrier to capture without light. Any error in HSE06's gap passes into these energies. This capture is at the level (+1/0), 0.81 eV above the valence-band top and 0.24 eV below the conduction-band bottom. That isn't among the levels above, since the state at a charge of 0 misses being stable by 0.30 eV where it comes nearest. In that state, with one unpaired electron and 42% of the atoms' spin on two Ge and one P, it has 2 Ge at 1.99 to 2.07 Å and 2 Cd at 2.47 Å, where As had 2 Ge at 2.43 Å and 2 Cd at 2.63 Å, and lies 0.3 Å off the site. Stiff modes rule the phonons' mean energy, so the Huang–Rhys factor is a lower bound. In our tests in GaN, this method's emission peaks were 0.15 to 0.9 eV too low.", "The remaining notes are on the crystal's structure and ground state.", "At its size, the gap in r²SCAN is typically 20 to 40% too narrow, by our tests, and can be under half the real one."], "on_the_method": {"known_error": "Twenty donors' levels were 0.15 eV from measured ones on average, but the seven deeper than 0.1 eV were 0.4 off and the worst 1.4; formation energies were 0.5 eV off for Schottky and Frenkel pairs, nearly all in halides, and a like calculation of neutral oxygen vacancies was 0.8 eV off."}}, "run_times": {"this_property": ["Our DFT code, r²SCAN single point (8 atoms, 48 k-points): 10 s on 4 vCPUs (Intel Xeon Platinum 8259CL).", "Our DFT code, HSE06 single point with band energies (8 atoms, 75 k-points, bands at 3 k-points): 67 s on 16 vCPUs (AMD EPYC).", "Our DFT code, r²SCAN single point with band energies (8 atoms, 5×5×5 k-mesh, bands at 4 k-points): 13 s on 4 vCPUs (Intel Xeon).", "Our DFT code, r²SCAN DFPT Γ-point phonons, permittivity and Born charges with their ground state (8 atoms, 200 k-points, further k-points of its own for the field's response): 2.5 min on 16 vCPUs (AMD EPYC).", "pydefect, finite-size charge corrections, 12 runs: 2 to 3 s each on 4 vCPUs, summing to 26 s.", "Its runs, timed or not, include those on the perfect crystal, and any on an element, but not those behind its hull of competing phases."]}}